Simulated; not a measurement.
{"formula": "C23H14O", "space_group": "P-1", "property": "effective masses", "method": {"name": "r²SCAN+rVV10 without spin–orbit coupling or phonons, as the bare bands' conductivity masses, averaged over each edge's carriers at 300 K", "program": "The DFT code and BoltzTraP2 26.3.1"}, "notes": ["A carrier's mass is the harmonic mean over directions.", "The distance to the next band is the least at one k-point, among the states within 0.1 eV of the edge.", "A density-of-states mass gives the effective density of states at 300 K, and can lie under the conductivity mass where a band isn't parabolic.", "Values are capped at 50 mₑ. A heavier mass is only rough, and the interpolation's noise can make it far too light.", "Coordinates of k are in the reciprocal axes of the conventional cell."], "caution": "Some of these results are doubtful; see the notes after them.", "structure": {"cell": {"a": 7.897, "b": 9.438, "c": 9.7, "alpha": 101.34, "beta": 95.61, "gamma": 92.74}, "sites": [["C", "2i", 0.0142, 0.4676, 0.1679], ["C", "2i", 0.0814, 0.8153, 0.9712], ["C", "2i", 0.0889, 0.2371, 0.0431], ["C", "2i", 0.1013, 0.2607, 0.4532], ["C", "2i", 0.1206, 0.0053, 0.3396], ["C", "2i", 0.137, 0.3789, 0.1126], ["C", "2i", 0.1428, 0.3737, 0.5676], ["C", "2i", 0.1571, 0.5833, 0.8474], ["C", "2i", 0.1613, 0.1241, 0.4559], ["C", "2i", 0.1824, 0.8737, 0.3417], ["C", "2i", 0.2036, 0.7256, 0.918], ["C", "2i", 0.2474, 0.357, 0.6874], ["C", "2i", 0.2669, 0.1036, 0.577], ["C", "2i", 0.2863, 0.8484, 0.4619], ["C", "2i", 0.2946, 0.4879, 0.8002], ["C", "2i", 0.3125, 0.2213, 0.6938], ["C", "2i", 0.3275, 0.965, 0.58], ["C", "2i", 0.3492, 0.7131, 0.4674], ["C", "2i", 0.4183, 0.1956, 0.8136], ["C", "2i", 0.4324, 0.9426, 0.7004], ["C", "2i", 0.4499, 0.6921, 0.5863], ["C", "2i", 0.4746, 0.062, 0.816], ["C", "2i", 0.4922, 0.8057, 0.7011], ["H", "2i", 0.0501, 0.5786, 0.2204], ["H", "2i", 0.0215, 0.2764, 0.3606], ["H", "2i", 0.0389, 0.0233, 0.2489], ["H", "2i", 0.119, 0.9256, 0.0258], ["H", "2i", 0.0983, 0.4799, 0.5647], ["H", "2i", 0.1538, 0.7859, 0.2505], ["H", "2i", 0.1839, 0.1679, -0.0019], ["H", "2i", 0.2689, 0.4208, 0.1222], ["H", "2i", 0.3366, 0.7635, 0.9294], ["H", "2i", 0.3199, 0.6247, 0.3764], ["H", "2i", 0.4554, 0.2853, 0.9017], ["H", "2i", 0.4266, 0.2115, 0.2075], ["H", "2i", 0.4432, 0.9561, 0.0936], ["H", "2i", 0.4977, 0.5872, 0.5901], ["O", "2i", 0.4425, 0.5194, 0.8528]], "relaxed_in": "r²SCAN+rVV10", "starting_structure": "a measured one from the Crystallography Open Database"}, "values": {"electron_mass_mₑ": 2.7, "electron_masses_by_direction_mₑ": {"at 15° from [011]": 1.3, "at 12° from [101]": 3.7, "at 17° from [11−1]": 35}, "electron_density_of_states_mass_mₑ": 4.7, "effective_density_of_conduction_states_at_300_K_per_cm3": 2.6e+20, "conduction_bottom_at": "near k = (−0.23, 0.34, 0.13)", "distance_to_the_next_conduction_band_eV": 0.17, "hole_mass_mₑ": 11, "hole_masses_by_direction_mₑ": {"along a": 3.9, "at 9° from [011]": "over 50", "at 8° from [01−1]": "over 50"}, "hole_density_of_states_mass_mₑ": 8.8, "effective_density_of_valence_states_at_300_K_per_cm3": 6.5e+20, "valence_top_at": "zone-boundary point k = (0.5, −0.5, 0)", "distance_to_the_next_valence_band_eV": 0.13}, "ground_state": {"method": "r²SCAN+rVV10", "program": "dft", "energy_above_hull_meV_per_atom": 164, "magnetic_order": "none"}, "notes_on_the_results": {"notes": ["Holes, whose edge lies at the zone-boundary point k = (0.5, −0.5, 0): 3.89 mₑ along a, 55 at 9° from [011] and 140 at 8° from [01−1], with a harmonic mean of 10.6. Their density-of-states mass, with all bands and valleys, is 8.78 mₑ. At the edge's own wavevector, the next band lies 0.30 eV lower. Among the states within 0.1 eV of the edge, that vertical distance falls to about 0.13 eV.", "The remaining notes are on the crystal's structure and ground state.", "Its volume ends 7% smaller than in the measured structure from which it began. The calculation leaves out thermal and zero-point expansion.", "In our tests on crystals of molecules, so narrow a gap in r²SCAN+rVV10 was typically 25 to 40% narrower than HSE06's, which may itself be too narrow."], "on_the_method": {"known_error": "We have no test on crystals of molecules or on bands as narrow as its holes', whose masses depend strongly on the functional, and whose real carriers often hop as small polarons."}}, "run_times": {"this_property": ["r²SCAN+rVV10 single point with band energies, 6 runs (76 atoms, 18 k-points): from 10 s (bands at 1 k-point) to 60 s (bands at 262 k-points) on 16 vCPUs, summing to 3.8 min.", "BoltzTraP2, band interpolation and Boltzmann transport (76 atoms, 4 bands, 574 irreducible k-points): 4 s on 4 vCPUs (Intel Xeon).", "Together these used 62 vCPU-minutes."]}}